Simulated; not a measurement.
{"formula": "NbSe2", "space_group": "R-3m", "property": "one free layer's structure and bands, and the energy to peel it off the crystal", "method": {"name": "r²SCAN+rVV10", "program": "dft", "known_error": "Layers with moments or a Hubbard U are all but untested against measurement, and in our tests of r²SCAN+rVV10 on others its exfoliation energies lay within the wide scatter of measurements for three crystals and 35% under the one measurement for a fourth, and of gapless layers only graphene has been compared, whose work function it put 0.3 eV too low."}, "notes": ["The layer's values leave out spin–orbit coupling.", "r²SCAN can give a metal moments that the real one lacks, so the layer's may be false, and so may the bands that it has with them.", "The shortest contact between the crystal's layers is Se–Se.", "The layer was relaxed with about 14 Å of vacuum between its images, keeping its symmetry, and wasn't tested for distortions or unstable vibrations. Its cell is converged to about 0.3% by its stress, with any steps made between relaxations in fixed cells.", "The space group and the ground state are the bulk crystal's, as are the sizes of the errors in the later notes, though their warnings about the method hold for the layer too."], "caution": "Some of these results are doubtful; see the notes after them.", "values": {"exfoliation_energy_meV_per_Å2": 22.5, "exfoliation_energy_meV_per_atom": 79, "exfoliation_energy_from_a_better_stacking_meV_per_Å2": 25.0, "layer_band_gap_eV": 0.0, "layer_states_at_fermi_level_per_eV_per_atom": 0.47, "layer_work_function_eV": 5.1, "layer_magnetic_order": "ferromagnetic", "layer_net_moment_μB_per_formula_unit": 0.43, "layer_thickness_between_outermost_nuclei_Å": 3.29, "layer_strain_when_freed_percent": 0.4, "layer_spacing_in_the_crystal_Å": 6.45, "shortest_contact_between_layers_Å": 3.73}, "structure": {"free_layer": {"layer_group_in_its_standard_setting": "p-3m1", "cell": {"a": 3.495, "b": 3.495, "gamma": 120.0}, "columns": ["element", "x", "y", "height_Å", "moment_within_its_sphere_μB"], "atoms": [["Nb", 0.0, 0.0, 0.0, 0.3], ["Se", 0.3333, 0.6667, -1.645, -0.01], ["Se", 0.6667, 0.3333, 1.645, -0.01]], "relaxed_in": "r²SCAN+rVV10"}, "bulk_crystal": {"cell": {"a": 3.48, "c": 19.349}, "sites": [["Nb", "3a", 0, 0, 0], ["Se", "6c", 0, 0, 0.2479]], "relaxed_in": "r²SCAN+rVV10", "starting_structure": "a calculated one from the Alexandria database"}}, "ground_state": {"method": "r²SCAN+rVV10", "program": "dft", "energy_above_hull_meV_per_atom": 55, "magnetic_order": "none"}, "notes_on_the_results": {"notes": ["By an estimate from runs of rigid layers, the crystal would gain 2.5 meV/Å² by sliding its layers to another stacking.", "Unlike the crystal, the free layer has moments, from a start with parallel spins, which alone was tried.", "The remaining notes are on the crystal's structure and ground state.", "The crystal lies 55 meV per atom above another structure of this formula, a measured one (COD 1539310) in space group P6_3/mmc."]}, "run_times": {"this_property": ["r²SCAN+rVV10 single point, 8 runs (3 atoms): from 6 s (256 k-points, spin-polarised, cell with vacuum) to 31 s (2,816 k-points) on 4 vCPUs, summing to 2.0 min.", "r²SCAN+rVV10 single point (3 atoms, 2,816 k-points): 13 s on 16 vCPUs (AMD EPYC).", "r²SCAN+rVV10 relaxation in a fixed cell, 3 runs (3 atoms, 256 k-points, spin-polarised, cell with vacuum): from 5 s to 7 s (both of those: 4 steps) on 16 vCPUs (AMD EPYC), summing to 19 s.", "r²SCAN+rVV10 single point with band energies (3 atoms, 256 k-points, bands at 168 k-points, spin-polarised, cell with vacuum): 24 s on 16 vCPUs (Intel Xeon).", "Together these used 23 vCPU-minutes."]}}